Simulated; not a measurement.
{"formula": "K2CuCl3", "space_group": "Pnma", "property": "spin–orbit splittings at the band edges", "method": {"name": "r²SCAN with spin–orbit coupling", "program": "dft", "known_error": "In our tests on 11 semiconductors with no atom heavier than tellurium, r²SCAN's split-off energies were typically 5% under the measured ones (in Carrier and Wei, arXiv:cond-mat/0403409), while its gaps are usually too narrow, and its spin splittings have had only one test against measurement (Sakano et al., arXiv:1205.3005)."}, "notes": ["The bands, and so the gap, were made self-consistent with spin–orbit coupling, with no atom moved.", "The crystal has an inversion, which with time reversal keeps every level twofold, so no band's spins are split.", "The remaining notes are on the crystal's structure and ground state.", "r²SCAN+rVV10 puts Cu's and Ag's filled d levels too high, so such a compound's gap is typically 1 to 2 eV too narrow, and can close."], "structure": {"cell": {"a": 11.866, "b": 4.058, "c": 12.431}, "sites": [["K", "4c", 0.0133, 0.25, 0.1746], ["K", "4c", 0.174, 0.25, 0.5189], ["Cu", "4c", 0.2546, 0.25, 0.8014], ["Cl", "4c", 0.1346, 0.25, 0.9484], ["Cl", "4c", 0.2769, 0.25, 0.2107], ["Cl", "4c", 0.4405, 0.25, 0.8604]], "relaxed_in": "r²SCAN+rVV10", "starting_structure": "a calculated one from the Materials Project"}, "values": {"r²SCAN_gap_without_the_coupling_eV": 2.69, "r²SCAN_gap_with_the_coupling_eV": 2.63, "valence_top_at": "Γ", "conduction_bottom_at": "Γ", "valence_spin_splitting_meV": 0, "valence_spin_splitting_coefficient_α_eV_Å": 0, "conduction_spin_splitting_meV": 0, "conduction_spin_splitting_coefficient_α_eV_Å": 0}, "ground_state": {"method": "r²SCAN+rVV10", "program": "dft", "energy_above_hull_meV_per_atom": 0, "magnetic_order": "none"}, "notes_on_the_results": {"notes": ["Without the coupling, neither edge is a threefold level that lies clear of the other bands, so no split-off energy is given."]}, "run_times": {"this_property": ["r²SCAN single point (24 atoms, 20 k-points): 18 s on 4 vCPUs (AMD EPYC).", "r²SCAN single point (24 atoms, 84 k-points): 14 s on 16 vCPUs (AMD EPYC).", "r²SCAN single point with band energies, 2 runs (24 atoms, 20 k-points): 12 s (bands at 12 k-points) and 18 s (bands at 55 k-points) on 16 vCPUs (AMD EPYC).", "r²SCAN+SOC single point with band energies (24 atoms, 20 k-points, with a search for the band edges over many further k-points): 36 s on 16 vCPUs (AMD EPYC).", "Together these used 23 vCPU-minutes."]}}